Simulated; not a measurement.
{"formula": "MgZn", "space_group": "Pmma", "property": "orbital make-up of the electronic states", "method": {"name": "r²SCAN, with Löwdin's projections of the states", "program": "our DFT code", "known_error": "In our tests on 61 crystals, our DFT code and VASP agreed within 0.05 eV on a centre and 1 point on a share nine times in ten, but another choice of orbitals often changes a share by 10 to 60% of itself, and typically moves a centre by 0.1 eV, or by 0.3 for an early metal's d and 0.7 for a metal's p."}, "notes": ["Our DFT code projects the states on free atoms' orbitals, made orthogonal by Löwdin's method, and our own script averages over energy, so counts and shares are approximate.", "A shell's centre is the mean energy of the middle 80% of its filled states, over all its element's atoms, and its marks are the means around their 10% and 90% points. Its count includes its share of the bonds, so a formally empty shell has one too.", "In our tests against measurement (in arXiv:1505.05245 and arXiv:2007.11150), r²SCAN put the d states of Zn and Cd 1.6 to 3.2 eV too high.", "Energies are from the Fermi level, and states are counted down to −17 eV. A shell may have gaps between its marks, so its centre is a mean and needn't be a level. Weight in a distant band can pull a mark far out, and the centre too.", "Densities of states are of both spins, and are converged to about 5%, except beside narrow peaks and in dips. Those at the Fermi level are averaged over about 0.1 eV, so beside a steep edge they take in its tail."], "caution": "Some of these results are doubtful; see the notes after them.", "structure": {"cell": {"a": 4.586, "b": 3.073, "c": 4.908}, "sites": [["Mg", "2e", 0.25, 0, 0.195], ["Zn", "2f", 0.25, 0.5, 0.6755]], "relaxed_in": "r²SCAN", "starting_structure": "a calculated one from the Materials Project"}, "values": {"filled_shells": {"Zn 3d": {"electrons_per_atom": 10.0, "centre_eV": -7.68, "lower_mark_eV": -7.9, "upper_mark_eV": -7.4}}, "states_at_the_fermi_level_per_eV_per_atom": 0.27, "mean_states_per_eV_per_atom_in_ranges_from_the_fermi_level": {"−1.5 to 0 eV": 0.3, "−0.3 to 0 eV": 0.28, "0 to 0.3 eV": 0.23, "0 to 1.5 eV": 0.3}, "shares_at_the_fermi_level_percent": {"Zn 3d": 1, "the rest": 99}, "states_at_the_fermi_level_per_eV_per_atom_of_its_element": {"Zn 3d": 0.004}}, "ground_state": {"method": "r²SCAN", "program": "our DFT code", "energy_above_hull_meV_per_atom": 46, "magnetic_order": "none"}, "notes_on_the_results": {"notes": ["Within 1.5 eV of the Fermi level the density of states, per eV and atom and averaged over about 0.1 eV, is highest (0.37) at +1.05 eV. Within 1.5 eV of the Fermi level it is lowest (0.22) at +0.25 eV.", "The rest of the states lies in shells that aren't named, such as most elements' outer s, or in no orbital, as between the atoms. At the Fermi level it is so large that the named shells are a poor description. Most metals' empty p shells aren't projected on, so their neighbours' counts and shares take in part of that weight.", "The remaining notes are on the crystal's structure and ground state.", "Another structure of this formula, one built by analogy with a form of MgCo, in space group Fd-3m, lies 43 meV per atom below the crystal."]}, "run_times": {"this_property": ["Our DFT code, r²SCAN single point with density of states (4 atoms, 672 k-points, 4,116-point k-mesh for the density of states): 43 s on 4 vCPUs (Intel Xeon)."]}}